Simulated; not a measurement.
{"formula": "Fe", "space_group": "Im-3m", "property": "phonon spectrum", "method": {"name": "harmonic phonons by finite displacements in r²SCAN", "program": "The DFT code for the forces and phonopy 4.13 for the interpolation, with our own scripts for the force constants and sums", "known_error": "In our tests on crystals that r²SCAN makes magnetic metals, the highest optical frequency at Γ, without any longitudinal shift, was typically 4% from the measured one and at worst 19% (12 crystals), but it gave a stable ferromagnet (hcp Co) a large imaginary mode in two programs."}, "notes": ["The force constants are from frozen waves at 8 distinct wavevectors, on a superlattice that is at least 9 Å across.", "The electrons are smeared by 0.15 eV, which weakens any anomaly that comes from the Fermi surface.", "On a superlattice under 10 Å across the displacements may be off by 5% or more, since it has few of the long waves on which they rest.", "The sums over the modes are given whether or not the crystal survives to each temperature, and leave out anharmonicity, thermal expansion, the electrons' part and the spins' part.", "The k-points can move a metal's low modes far: in our tests a denser mesh raised one by half in one metal, and made a large imaginary one real in another.", "An instability that the Fermi surface causes between the calculated wavevectors could be missed, as could a weak one to a uniform strain.", "The Debye temperature is that of a Debye spectrum with the same mean frequency, and can lie far from the usual one, which rests on the sound waves.", "The dispersion's lines are in the reciprocal axes of the conventional cell, and run from Γ up to the wave that doubles the primitive cell. A point with * is interpolated, which is least sure for the lowest branches, and can make a real mode imaginary. On a superlattice under 10 Å across, a low mode with * can be off by half or more, as one was in our test of HfVGe.", "The remaining notes are on the crystal's structure and ground state.", "r²SCAN can give a metal moments that are too large, or that the real one lacks, and can choose the wrong order."], "values": {"has_imaginary_modes": false, "highest_frequency_cm-1": 295, "frequencies_at_zone_boundary_cm-1": {"N": [156, 242, 292], "H": [295, 295, 295]}, "dispersion_cm-1": {"(ζ, 0, 0)": {"ζ = 0": [0, 0, 0], "ζ = 1/4*": [93, 93, 150], "ζ = 1/2": [194, 194, 239], "ζ = 3/4*": [267, 270, 270], "ζ = 1": [295, 295, 295]}, "(ζ, ζ, 0)": {"ζ = 0": [0, 0, 0], "ζ = 1/8*": [42, 67, 117], "ζ = 1/4": [93, 145, 213], "ζ = 3/8*": [138, 215, 273], "ζ = 1/2": [156, 242, 292]}, "(ζ, ζ, ζ)": {"ζ = 0": [0, 0, 0], "ζ = 1/4*": [134, 134, 256], "ζ = 1/2": [236, 236, 236], "ζ = 3/4*": [181, 275, 275], "ζ = 1": [295, 295, 295]}}, "density_of_states": {"bin_width_cm-1": 20, "percent_of_modes": [0, 0, 1, 1, 2, 3, 5, 9, 13, 8, 8, 11, 10, 11, 18]}, "mean_frequency_cm-1": 213, "debye_temperature_of_the_mean_frequency_K": 408, "widest_gap_cm-1": 0, "zero_point_energy_meV_per_atom": 39.5, "vibrational_free_energy_meV_per_atom": {"50 K": 39, "100 K": 37, "200 K": 25, "298 K": 2, "600 K": -111, "1000 K": -319}, "vibrational_entropy_J_per_K_mol_atoms": {"50 K": 1.2, "100 K": 6.5, "200 K": 18.1, "298 K": 26.8, "600 K": 43.4, "1000 K": 55.9}, "isochoric_heat_capacity_J_per_K_mol_atoms": {"50 K": 3.5, "100 K": 12.3, "200 K": 20.4, "298 K": 22.7, "600 K": 24.4, "1000 K": 24.7}, "isochoric_specific_heat_at_298_K_J_per_g_K": 0.407, "mean_on_site_force_constant_N_per_m": {"Fe": 161}, "rms_displacement_along_one_axis_at_298_K_Å": {"Fe": 0.071}, "rms_displacement_along_one_axis_at_0_K_Å": {"Fe": 0.04}}, "measured": ["The measured heat capacity is 25.1 J/(K·mol of atoms), at 298 K (quoted by the CRC Handbook of Chemistry and Physics, 2000).", "The measured standard entropy is 27.3 J/(K·mol of atoms), at 298 K (quoted by the CRC Handbook of Chemistry and Physics, 2000).", "A measured heat capacity is at constant pressure, and so tends to lie above one at constant volume. It also includes any share of the spins and of the conduction electrons.", "A measured entropy includes any share of the spins and of the conduction electrons, and what expansion adds, which a value at a fixed volume leaves out.", "Measured: Debye temperature 470 K (compiled low-temperature limit).", "Measured: Debye temperature 467 K (α, bulk).", "Measured: Debye temperature 477 K (from elastic constants, low-temperature limit).", "Measured: heat capacity 25.7 J/(mol K) (bcc, 293 K).", "Measured: heat capacity 24.6 J/(mol K) (approximate value).", "Measured: heat capacity 24.8 J/(mol K) (bcc, 293 K).", "Measured: standard entropy 6.49 cal/(mol K) (298 K, low-temperature calorimetry).", "Measured: standard entropy 6.52 cal/(mol K) (α, 298 K).", "Measured: standard entropy 27.2 J/(mol K) (from free-energy function at 298.15 K)."], "structure": {"cell": {"a": 2.866}, "sites": [["Fe", "2a", 0, 0, 0]], "relaxed_in": "r²SCAN", "starting_structure": "a measured one from the Crystallography Open Database"}, "ground_state": {"method": "r²SCAN", "program": "dft", "energy_above_hull_meV_per_atom": 0, "magnetic_order": "ferromagnetic"}, "notes_on_the_results": {"notes": ["The zone's boundary is listed only where a wave doubles the cell. The softest mode there moves the atoms mostly across the wavevector.", "The spectrum has no gap wider than 6 cm⁻¹.", "The forces are those of its calculated ferromagnetic order at 0 K."]}, "run_times": {"this_property": ["r²SCAN single point, 3 runs (1 atom, 28×28×28 k-mesh, spin-polarised): 17 to 22 s each on 4 vCPUs (Intel Xeon), summing to 61 s.", "r²SCAN single point, 8 runs (spin-polarised): from 73 s (2 atoms, 10,976 k-points) to 12 min (4 atoms, 5,488 k-points) on 16 vCPUs (Intel Xeon), summing to 45 min.", "phonopy, phonon spectrum and thermal properties from given force constants (1 atom): 3 s on 4 vCPUs (AMD EPYC).", "phonopy, phonon density of states from given force constants (1 atom): 3 s on 4 vCPUs (AMD EPYC).", "phonopy, phonon dispersion from given force constants (1 atom): 2 s on 4 vCPUs (AMD EPYC).", "Together these used 12 vCPU-hours."]}}